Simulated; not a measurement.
{"formula": "Ti6PtAu", "space_group": "Pm-3", "property": "Mössbauer parameters", "of": {"nucleus": "197Au"}, "method": {"name": "r²SCAN", "program": "dft", "known_error": "Those of linear gold(I) were 11 to 38% too small, and those of square-planar gold(III) up to 1.9 mm/s off, most of all where the measured one is near zero. These runs use the DFT code's usual PAW data, as the ground state did."}, "notes": ["The hyperfine field rests on the calculated magnetic order, leaves out its orbital and dipolar parts, which can be as large, and isn't given as a value. It has hardly been tested at this nucleus, and may be several times off.", "Spin–orbit coupling is left out, which can move the gradients at and beside Pt and Au. In our tests it moved some heavy elements' by next to nothing, and Bi's in Bi₂Se₃ by over half.", "The gradients are those of the magnetic state, whose order, uneven filling of the orbitals or slight distortion can give a site a gradient or an asymmetry that the structure's symmetry forbids.", "The line was fitted to shifts from −1.47 to +2.45 mm/s, so one outside that range may be further off."], "caution": "The crystal's structure or ground state is in some doubt; see the notes after the results.", "values": {"sites": {"Au": {"isomer_shift_mm_per_s": null, "quadrupole_splitting_mm_per_s": 0.02, "Vzz_1e21_V_per_m2": 0.145, "asymmetry": 0, "Vzz_axis": "along ⟨111⟩", "contact_hyperfine_field_T": null}}}, "structure": {"cell": {"a": 5.059}, "sites": [["Ti", "6f", 0.2442, 0, 0.5], ["Pt", "1a", 0, 0, 0], ["Au", "1b", 0.5, 0.5, 0.5]], "relaxed_in": "r²SCAN", "starting_structure": "a calculated one from the Materials Project"}, "ground_state": {"method": "r²SCAN", "program": "dft", "energy_above_hull_meV_per_atom": 2, "magnetic_order": "antiferromagnetic"}, "notes_on_the_results": {"notes": ["The parameters are for atoms at rest. Velocities are for the γ ray of 77.3 keV. The splitting has the sign of eQVzz, for the ground level's tabulated quadrupole moment Q of +547 mb (Stone, IAEA, INDC(NDS)-0833, 2021).", "At Au the isomer shift comes out as +6.05 mm/s.", "At Au the calculation gives a contact hyperfine field of size 0.1 T.", "By Löwdin's projections in the DFT code, Au's d orbitals hold 9.44 electrons, and dxy + dx²−y² − (dxz + dyz)/2 − dz² is 0.00, with z along the axis of Vzz. These counts move charge from anions to cations, so they compare only between sites with like neighbours, and to about 0.03 electron. A positive imbalance makes Vzz more positive, but uneven p orbitals, which aren't counted, often outweigh it.", "The isomer shift is against a source in Pt, from the density at the nucleus by a straight line that is fitted to the measured shifts of 12 sites. It misses those by nearly a fifth of their range, so the shift isn't given as a value.", "The structure's symmetry would allow no gradient at Au, but the magnetic order, or a distortion too slight to be shown, breaks that symmetry.", "The remaining notes are on the crystal's structure and ground state.", "DFT often gives a metal weak moments that the real one lacks, so this one's may not be real."]}, "run_times": {"this_property": ["r²SCAN single point with electric field gradients (16 atoms, 9×9×9 k-mesh, spin-polarised): 3.6 min on 16 vCPUs (Intel Xeon).", "r²SCAN single point with electric field gradients on a coarser k-mesh as a check (16 atoms, 7×7×7 k-mesh, spin-polarised): 2.5 min on 16 vCPUs (Intel Xeon).", "r²SCAN single point (16 atoms, 7×7×7 k-mesh, spin-polarised): 38 s on 16 vCPUs (AMD EPYC).", "Together these used 1.8 vCPU-hours."]}}